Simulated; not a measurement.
{"formula": "Sc2TaGe2", "space_group": "P4/mbm", "property": "Bader charges", "method": {"name": "r²SCAN, with Bader's analysis of the density", "program": "our DFT code", "known_error": "In our tests on over 100 crystals, our DFT code's and VASP's mean charges of an element differed by 0.01 e in the median, and by about 0.3 e at most, in perchlorates, where our DFT code's match a calculation with all the electrons."}, "notes": ["A Bader charge is not an oxidation state: in a salt it's usually smaller, and in an alloy it also counts how the atoms share the space.", "Our own script averages the atoms' charges, and gives any maximum of the density on a bond between two like atoms of a non-metal or metalloid to those atoms.", "Electrons between the atoms, as in an electride, count as an atom's unless the density has a maximum there.", "The values leave out spin–orbit coupling.", "The remaining notes are on the crystal's structure and ground state.", "The magnetic orders were compared without spin–orbit coupling, which is strong on Ta, and can change which is lowest."], "caution": "The crystal's structure or ground state is in some doubt; see the notes after the results.", "values": {"mean_charges_e": {"Sc": 1.5, "Ta": 0.12, "Ge": -1.56}, "mean_basin_volumes_Å3": {"Sc": 11.2, "Ta": 23.2, "Ge": 23.6}}, "structure": {"cell": {"a": 6.965, "c": 3.832}, "sites": [["Sc", "4g", 0.1725, 0.6725, 0], ["Ta", "2b", 0, 0, 0.5], ["Ge", "4h", 0.367, 0.867, 0.5]], "relaxed_in": "r²SCAN", "starting_structure": "a calculated one from the Alexandria database"}, "ground_state": {"method": "r²SCAN", "program": "our DFT code", "energy_above_hull_meV_per_atom": 101, "magnetic_order": "antiferromagnetic"}, "notes_on_the_results": {"notes": ["The remaining notes are on the crystal's structure and ground state.", "Only some starts reach its moments, and DFT often gives such a metal moments that the real one lacks, so this one's may not be real."]}, "run_times": {"this_property": ["Our DFT code, r²SCAN single point with Bader charges (20 atoms, 250 k-points, spin-polarised): 53 s on 16 vCPUs (AMD EPYC)."]}}